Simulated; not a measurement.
{"formula": "CaSn(PO4)2", "space_group": "P-3", "property": "elastic stiffness", "method": {"name": "r²SCAN, from the stresses under strains of about 1% with the atoms relaxed, at 0 K", "program": "dft", "known_error": "In our tests of r²SCAN on semiconductors and insulators without moments, the bulk modulus was typically 6% from the measured one (167 crystals), and the shear modulus 4%, mostly too high (57)."}, "notes": ["The constants are the independent ones, in Voigt's notation, with x along a and y in the plane of a and b.", "The first three moduli are a polycrystal's, as Hill's means of Reuss's and Voigt's bounds, and they give the sound speeds and the Debye temperature. The hydrostatic bulk modulus is a single crystal's, in the limit of zero pressure. The minimum conductivity is Cahill's estimate of what vibrations alone would carry in the same solid fully disordered, at high temperature, and isn't the crystal's.", "An elastically stable crystal can still have unstable vibrations.", "The values leave out spin–orbit coupling.", "The remaining notes are on the crystal's structure and ground state.", "The gap in r²SCAN is typically 20 to 30% too narrow, by our tests."], "caution": "The crystal's structure or ground state is in some doubt; see the notes after the results.", "values": {"bulk_modulus_GPa": 60.0, "shear_modulus_GPa": 28.1, "young_modulus_GPa": 72.9, "poisson_ratio": 0.3, "elastically_stable": true, "elastic_constants_GPa": {"C11": 95.8, "C12": 28.5, "C13": 48.1, "C33": 104, "C44": 26.9, "C14": -0.3, "C15": 6.3}, "density_g_per_cm3": 3.96, "hydrostatic_bulk_modulus_GPa": 59.4, "bulk_modulus_bounds_GPa": [59.4, 60.6], "shear_modulus_bounds_GPa": [27.3, 28.9], "universal_anisotropy_index": 0.31, "bulk_over_shear_modulus": 2.13, "young_moduli_along_x_y_z_GPa": [71.3, 71.3, 67.2], "linear_compressibilities_along_x_y_z_per_TPa": [6.74, 6.74, 3.37], "longitudinal_sound_speed_km_per_s": 4.96, "transverse_sound_speed_km_per_s": 2.66, "mean_sound_speed_km_per_s": 2.97, "debye_temperature_K": 385, "minimum_lattice_thermal_conductivity_W_per_m_K": 1.1}, "structure": {"cell": {"a": 4.864, "c": 7.129}, "sites": [["Ca", "1a", 0, 0, 0], ["Sn", "1b", 0, 0, 0.5], ["P", "2d", "1/3", "2/3", 0.2448], ["O", "2d", "1/3", "2/3", 0.0342], ["O", "6g", 0.0607, 0.3452, 0.3171]], "relaxed_in": "r²SCAN", "starting_structure": "a calculated one from the Alexandria database"}, "ground_state": {"method": "r²SCAN", "program": "dft", "energy_above_hull_meV_per_atom": 64, "magnetic_order": "none"}, "notes_on_the_results": {"notes": ["The remaining notes are on the crystal's structure and ground state.", "Another structure of this formula, one built by analogy with a form of SrSnP₂O₈, in space group C2/c, lies 63 meV per atom below the crystal."]}, "run_times": {"this_property": ["r²SCAN relaxation in a fixed cell for the elastic constants, 5 runs (12 atoms, 150 k-points): from 7 s (3 steps) to 50 s (6 steps) on 16 vCPUs, summing to 1.8 min."]}}